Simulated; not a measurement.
{"formula": "Y2Au3Zn6", "space_group": "P-62m", "property": "Bader charges", "method": {"name": "r²SCAN, with Bader's analysis of the density", "program": "our DFT code", "known_error": "In our tests on over 100 crystals, our DFT code's and VASP's mean charges of an element differed by 0.01 e in the median, and by about 0.3 e at most, in perchlorates, where our DFT code's match a calculation with all the electrons."}, "notes": ["Sites are numbered by element in the order of the structure's list, and are given only where an element's atoms differ by 0.05 e or more.", "A Bader charge is not an oxidation state: in a salt it's usually smaller, and in an alloy it also counts how the atoms share the space.", "Our own script averages the atoms' charges, and gives any maximum of the density on a bond between two like atoms of a non-metal or metalloid to those atoms.", "Electrons between the atoms, as in an electride, count as an atom's unless the density has a maximum there.", "The values leave out spin–orbit coupling."], "values": {"mean_charges_e": {"Y": 1.85, "Au": -1.4, "Zn": 0.08}, "charges_of_unlike_sites_e": {"Zn1": -0.06, "Zn2": 0.23}, "mean_basin_volumes_Å3": {"Y": 16.0, "Au": 26.8, "Zn": 15.6}}, "structure": {"cell": {"a": 7.607, "c": 4.11}, "sites": [["Y", "2c", "1/3", "2/3", 0], ["Au", "3g", 0.3989, 0, 0.5], ["Zn", "3f", 0.191, 0, 0], ["Zn", "3g", 0.733, 0, 0.5]], "relaxed_in": "r²SCAN", "starting_structure": "a calculated one from the Alexandria database"}, "ground_state": {"method": "r²SCAN", "program": "our DFT code", "energy_above_hull_meV_per_atom": 61, "magnetic_order": "none"}, "run_times": {"this_property": ["Our DFT code, r²SCAN single point with Bader charges (11 atoms, 588 k-points): 1.9 min on 4 vCPUs (Intel Xeon)."]}}